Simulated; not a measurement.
{"formula": "Hf4Mn3Ni", "space_group": "P2/m", "property": "orbital make-up of the electronic states", "method": {"name": "r²SCAN, with Löwdin's projections of the states", "program": "our DFT code", "known_error": "In our tests on 61 crystals, our DFT code and VASP agreed within 0.05 eV on a centre and 1 point on a share nine times in ten, but another choice of orbitals often changes a share by 10 to 60% of itself, and typically moves a centre by 0.1 eV, or by 0.3 for an early metal's d and 0.7 for a metal's p."}, "notes": ["Our DFT code projects the states on free atoms' orbitals, made orthogonal by Löwdin's method, and our own script averages over energy, so counts and shares are approximate.", "A shell's centre is the mean energy of the middle 80% of its filled states, over all its element's atoms, and its marks are the means around their 10% and 90% points. Its count includes its share of the bonds, so a formally empty shell has one too.", "Energies are from the Fermi level, and states are counted down to −12 eV, or −17 for Hf 5d. A shell may have gaps between its marks, so its centre is a mean and needn't be a level. Weight in a distant band can pull a mark far out, and the centre too.", "Densities of states are of both spins, and are converged to about 5%, except beside narrow peaks and in dips. Those at the Fermi level are averaged over about 0.1 eV, so beside a steep edge they take in its tail.", "The rest of the states lies in shells that aren't named, such as most elements' outer s, or in no orbital, as between the atoms. Most metals' empty p shells aren't projected on, so their neighbours' counts and shares take in part of that weight.", "These states are calculated without spin–orbit coupling, which would split Hf 5d.", "The remaining notes are on the crystal's structure and ground state.", "r²SCAN can give a metal moments that are too large, or that the real one lacks, and can choose the wrong order.", "r²SCAN's large moments on Mn made several metals' volumes over 5% too large in our tests."], "caution": "The crystal's structure or ground state is in some doubt; see the notes after the results.", "structure": {"cell": {"a": 4.77, "b": 3.106, "c": 9.435, "beta": 97.51}, "sites": [["Hf", "1a", 0, 0, 0], ["Hf", "1c", 0, 0, 0.5], ["Hf", "2m", 0.468, 0, 0.2617], ["Mn", "1e", 0.5, 0.5, 0], ["Mn", "2n", 0.0616, 0.5, 0.7605], ["Ni", "1h", 0.5, 0.5, 0.5]], "relaxed_in": "r²SCAN", "starting_structure": "a calculated one from the Alexandria database"}, "values": {"filled_shells": {"Hf 5d": {"electrons_per_atom": 3.2, "centre_eV": -2.13, "lower_mark_eV": -4.1, "upper_mark_eV": -0.4}, "Mn 3d": {"electrons_per_atom": 5.7, "centre_eV": -2.47, "lower_mark_eV": -3.7, "upper_mark_eV": -0.8}, "Ni 3d": {"electrons_per_atom": 8.8, "centre_eV": -2.5, "lower_mark_eV": -3.5, "upper_mark_eV": -1.3}}, "states_at_the_fermi_level_per_eV_per_atom": 0.79, "mean_states_per_eV_per_atom_in_ranges_from_the_fermi_level": {"−1.5 to 0 eV": 0.94, "−0.3 to 0 eV": 0.75, "0 to 0.3 eV": 0.91, "0 to 1.5 eV": 0.97}, "shares_at_the_fermi_level_percent": {"Hf 5d": 51, "Mn 3d": 24, "Ni 3d": 9, "the rest": 17}, "states_at_the_fermi_level_per_eV_per_atom_of_its_element": {"Hf 5d": 0.8, "Mn 3d": 0.5, "Ni 3d": 0.54}}, "ground_state": {"method": "r²SCAN", "program": "our DFT code", "energy_above_hull_meV_per_atom": 138, "magnetic_order": "antiferromagnetic"}, "notes_on_the_results": {"notes": ["Within 1.5 eV of the Fermi level the density of states, per eV and atom and averaged over about 0.1 eV, is highest (1.27) at +1.10 eV. Within 1.5 eV of the Fermi level it is lowest (0.74) at −0.15 eV.", "The remaining notes are on the crystal's structure and ground state.", "The crystal's relaxation began in space group Pmmm with 8 atoms in the primitive cell, and didn't keep that symmetry.", "Against the structure on which the magnetic orders were first compared, the lowest one's relaxation strains the crystal by up to 9.9% and shifts atoms by up to 0.28 Å."]}, "run_times": {"this_property": ["Our DFT code, r²SCAN single point with density of states (16 atoms, 176 k-points, 1,029-point k-mesh for the density of states, spin-polarised): 2.0 min on 16 vCPUs (AMD EPYC)."]}}